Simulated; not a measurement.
{"formula": "CaLaMg2", "space_group": "P4/mmm", "property": "relaxed structure and formation energy", "method": {"name": "r²SCAN", "program": "dft", "known_error": "On alloys and other crystals with few anions or none in our tests, it missed measured formation enthalpies by 0.05 eV per atom and volumes by 1.5% on average. Its competing phases and elements may have used any of our builds. Put on one zero, their energies agreed within 0.13 meV per atom in nine of ten, but about one magnetic run in fifty ended in another state."}, "notes": ["A learned potential took the relaxation's first steps, and DFT finished it. No distortion of lower symmetry was looked for, except any that an order of spins or orbitals brings, so the crystal may be unstable against one.", "The hull is built from a list of measured and predicted phases of these elements, in the same method. Most of those were relaxed by a learned potential and then loosely by DFT, which in a few left the potential's cell as it was.", "The states at the Fermi level are averaged over about 0.1 eV.", "The formation energy is relative to fcc Ca, double hcp La and hcp Mg."], "structure": {"cell": {"a": 5.654, "c": 3.955}, "sites": [["Ca", "1a", 0, 0, 0], ["La", "1c", 0.5, 0.5, 0], ["Mg", "2e", 0, 0.5, 0.5]], "relaxed_in": "r²SCAN", "before_relaxation": {"source": "a calculated one from the Alexandria database", "space_group": "P4/mmm", "cell": {"a": 5.62, "c": 3.958}, "sites": [["Ca", "1a", 0, 0, 0], ["La", "1c", 0.5, 0.5, 0], ["Mg", "2e", 0, 0.5, 0.5]]}}, "values": {"formation_energy_eV_per_atom": -0.103, "energy_above_hull_meV_per_atom": 17, "cohesive_energy_eV_per_atom": 2.46, "band_gap_eV": 0.0, "states_at_fermi_level_per_eV_per_atom": 0.58, "unenhanced_sommerfeld_coefficient_mJ_per_K2_per_mol_of_atoms": 1.36, "density_g_per_cm3": 2.99, "volume_Å3_per_atom": 31.61, "magnetic_order": "none", "dimensions_of_bonding": 3, "is_polar": false, "nearest_neighbours_Å": {"Ca–Mg": 3.45, "La–Mg": 3.45}, "neighbours": {"Ca": "8 Mg at 3.45 Å, 2 Ca at 3.95 Å and 4 La at 4.00 Å", "La": "8 Mg at 3.45 Å, 2 La at 3.95 Å and 4 Ca at 4.00 Å", "Mg": "4 Ca at 3.45 Å and 4 La at 3.45 Å"}, "shortest_distances_of_other_pairs_Å": {"Mg–Mg": 3.95}, "lowest_mixture_of_other_formulas": [{"formula": "LaMg2", "space_group": "Fd-3m", "share_of_atoms": 0.75, "formation_energy_eV_per_atom": -0.15, "structure_is_from": "the Materials Project"}, {"formula": "Ca", "share_of_atoms": 0.25}], "energy_above_that_mixture_meV_per_atom": 10}, "notes_on_the_results": {"notes": ["The crystal lies 17 meV per atom above another structure of this formula, one from the Materials Project in space group Fm-3m. That structure has a formation energy of −0.120 eV per atom and 31.3 Å³ per atom, and is listed with 4 atoms in its primitive cell. On its own mesh of k-points, that structure's gap is zero in r²SCAN.", "No lower state came from starting with parallel or opposed spins. The first, coarse run had moments, which died in the relaxation."]}, "run_times": {"relaxation_and_ground_state": ["The learned potential PET-MAD, first guess at the structure, which DFT may not use (4 atoms): 9 s on 4 vCPUs (Intel Xeon).", "r²SCAN single point, 10 runs: from 4 s (4 atoms, 72 k-points, spin-polarised) to 17 s (8 atoms, 160 k-points, spin-polarised, light settings) on 4 vCPUs, summing to 87 s.", "r²SCAN relaxation, 2 runs (4 atoms, 300 k-points, spin-polarised, 5 steps): 15 to 18 s each on 4 vCPUs.", "r²SCAN relaxation (4 atoms, 1,764 k-points, 5 steps): 9 s on 16 vCPUs (AMD EPYC).", "r²SCAN single point with band energies (4 atoms, 350 k-points, bands at 183 k-points): 8 s on 4 vCPUs (Intel Xeon).", "Together these used 12 vCPU-minutes."]}}